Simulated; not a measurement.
{"formula": "K2Mg(CO3)2", "space_group": "R-3m", "property": "cell", "units": {"volume": "Å³ per atom", "a": "Å", "c": "Å"}, "notes": ["A calculated cell leaves out zero-point and thermal expansion, unless its method names them.", "The starting structure is a calculated one from the Materials Project, with 11 atoms in the primitive cell.", "A method without structure_from relaxed the crystal itself. Its time sums all of its runs on this crystal, with any search of magnetic orders. A method with structure_from starts from that ground state, whose runs its time leaves out, and so does one with relaxed_again_from, which then relaxes the crystal by its own method. Runs on elements and free atoms, which many crystals share, are mostly left out too. Machines differ, so like runs' times can differ severalfold. K-points are counted before symmetry."], "calculated": {"the local density approximation": [{"method": "LDA", "program": "our DFT code", "values": {"volume": 11.24, "a": 5.085, "c": 16.564}, "vCPU_hours": 0.031, "longest_run": "Our DFT code, LDA relaxation (11 atoms, 108 k-points, 7 steps): 7 s on 4 vCPUs (AMD EPYC)"}], "GGAs": [{"method": "AM05", "program": "VASP 6.6.1", "values": {"volume": 12.35, "a": 5.175, "c": 17.571}}, {"method": "BLYP", "program": "our DFT code", "values": {"volume": 13.05, "a": 5.232, "c": 18.165}, "vCPU_hours": 0.04, "longest_run": "Our DFT code, BLYP single point with band energies (11 atoms, 108 k-points, bands at 60 k-points): 9 s on 4 vCPUs (AMD EPYC)"}, {"method": "PBE", "program": "our DFT code", "values": {"volume": 12.69, "a": 5.206, "c": 17.84}, "vCPU_hours": 0.039, "longest_run": "Our DFT code, PBE relaxation (11 atoms, 108 k-points, 8 steps): 13 s on 4 vCPUs (AMD EPYC)"}, {"method": "PBEsol", "program": "our DFT code", "values": {"volume": 11.99, "a": 5.151, "c": 17.221}, "vCPU_hours": 0.033, "longest_run": "Our DFT code, PBEsol single point (11 atoms, 108 k-points, spin-polarised): 7 s on 4 vCPUs (AMD EPYC)"}, {"method": "revPBE", "program": "our DFT code", "values": {"volume": 13.52, "a": 5.264, "c": 18.597}, "vCPU_hours": 0.043, "longest_run": "Our DFT code, revPBE relaxation (11 atoms, 108 k-points, 8 steps): 9 s on 4 vCPUs (AMD EPYC)"}, {"method": "RPBE", "program": "our DFT code", "values": {"volume": 13.71, "a": 5.278, "c": 18.746}, "vCPU_hours": 0.042, "longest_run": "Our DFT code, RPBE single point with band energies (11 atoms, 108 k-points, bands at 60 k-points): 10 s on 4 vCPUs (AMD EPYC)"}, {"method": "PBEsol, at 300 K with vibrations, on the crystal relaxed again in that", "program": "Our DFT code; the learned potential PET-OMAD; the learned potential PET-MAD; the learned potential PET-OMat", "relaxed_again_from": "r²SCAN", "calculation": "quasi-harmonic phonons", "notes": ["Learned potentials only chose its wavevectors and screened its stability."], "values": {"volume": 12.33}, "details": {"volume": "and 11.99 without them"}, "vCPU_hours": 0.84, "longest_run": "Our DFT code, PBEsol single point (22 atoms, 48 k-points): 30 s on 4 vCPUs (AMD EPYC)"}], "GGAs with dispersion forces": [{"method": "BEEF-vdW", "program": "VASP 6.6.1", "values": {"volume": 12.87, "a": 5.234, "c": 17.905}}, {"method": "optB86b-vdW", "program": "VASP 6.6.1", "values": {"volume": 12.0, "a": 5.178, "c": 17.056}}, {"method": "optB88-vdW", "program": "VASP 6.6.1", "values": {"volume": 12.02, "a": 5.178, "c": 17.085}}, {"method": "PBE+D3", "program": "our DFT code", "values": {"volume": 12.17, "a": 5.176, "c": 17.307}, "vCPU_hours": 0.037, "longest_run": "Our DFT code, PBE+D3 relaxation (11 atoms, 108 k-points, 7 steps): 8 s on 4 vCPUs (AMD EPYC)"}, {"method": "rev-vdW-DF2", "program": "VASP 6.6.1", "values": {"volume": 12.05, "a": 5.177, "c": 17.125}}, {"method": "revPBE+D3", "program": "our DFT code", "values": {"volume": 12.35, "a": 5.201, "c": 17.401}, "vCPU_hours": 0.038, "longest_run": "Our DFT code, revPBE+D3 relaxation (11 atoms, 108 k-points, 7 steps): 8 s on 4 vCPUs (AMD EPYC)"}, {"method": "rVV10", "program": "VASP 6.6.1", "values": {"volume": 12.1, "a": 5.185, "c": 17.16}}, {"method": "vdW-DF-cx", "program": "VASP 6.6.1", "values": {"volume": 12.05, "a": 5.18, "c": 17.103}}, {"method": "vdW-DF2", "program": "VASP 6.6.1", "values": {"volume": 12.62, "a": 5.231, "c": 17.566}}, {"method": "vdW-DF3-opt2", "program": "VASP 6.6.1", "values": {"volume": 11.91, "a": 5.166, "c": 17.008}}], "meta-GGAs": [{"method": "LAK", "program": "VASP 6.6.1", "values": {"volume": 11.89, "a": 5.143, "c": 17.13}}, {"method": "MS2", "program": "VASP 6.6.1", "values": {"volume": 12.04, "a": 5.142, "c": 17.359}}, {"method": "revTPSS", "program": "VASP 6.6.1", "values": {"volume": 12.3, "a": 5.176, "c": 17.489}}, {"method": "r²SCAN", "program": "our DFT code", "values": {"volume": 11.98, "a": 5.154, "c": 17.184}, "vCPU_hours": 0.042, "longest_run": "Our DFT code, r²SCAN single point with band energies (11 atoms, 108 k-points, bands at 65 k-points): 9 s on 4 vCPUs (AMD EPYC)"}, {"method": "r²SCAN", "program": "VASP 6.6.1", "values": {"volume": 11.94, "a": 5.147, "c": 17.174}}, {"method": "r²SCAN+D3", "program": "our DFT code", "values": {"volume": 11.77, "a": 5.14, "c": 16.976}, "vCPU_hours": 0.043, "longest_run": "Our DFT code, r²SCAN+D3 relaxation (11 atoms, 108 k-points, 6 steps): 9 s on 4 vCPUs (AMD EPYC)"}, {"method": "r²SCAN+D4", "program": "our DFT code", "values": {"volume": 11.85, "a": 5.144, "c": 17.063}, "vCPU_hours": 0.041, "longest_run": "Our DFT code, r²SCAN+D4 single point with band energies (11 atoms, 108 k-points, bands at 65 k-points): 12 s on 4 vCPUs (AMD EPYC)"}, {"method": "r²SCAN+rVV10", "program": "our DFT code", "values": {"volume": 11.73, "a": 5.142, "c": 16.901}, "vCPU_hours": 0.049, "longest_run": "Our DFT code, r²SCAN+rVV10 relaxation (11 atoms, 108 k-points, 7 steps): 14 s on 4 vCPUs (AMD EPYC)"}, {"method": "SCAN", "program": "VASP 6.6.1", "values": {"volume": 11.8, "a": 5.131, "c": 17.071}}, {"method": "r²SCAN, at 300 K with vibrations", "program": "Our DFT code; the learned potential PET-OMAD; the learned potential PET-MAD; the learned potential PET-OMat", "structure_from": "r²SCAN", "calculation": "quasi-harmonic phonons", "notes": ["Learned potentials only chose its wavevectors and screened its stability."], "values": {"volume": 12.28}, "details": {"volume": "and 11.98 without them"}, "vCPU_hours": 1.2, "longest_run": "Our DFT code, r²SCAN single point (22 atoms, 48 k-points): 37 s on 4 vCPUs (AMD EPYC)"}], "hybrid functionals": [{"method": "B3LYP", "program": "our DFT code", "values": {"volume": 12.54, "a": 5.176, "c": 17.836}, "vCPU_hours": 0.19, "longest_run": "Our DFT code, B3LYP relaxation (11 atoms, 25 k-points, 7 steps): 17 s on 16 vCPUs (Intel Xeon)"}, {"method": "HSE06", "program": "our DFT code", "values": {"volume": 12.28, "a": 5.153, "c": 17.621}, "vCPU_hours": 0.22, "longest_run": "Our DFT code, HSE06 relaxation (11 atoms, 25 k-points, 7 steps): 28 s on 16 vCPUs (AMD EPYC)"}, {"method": "HSE06+D3", "program": "our DFT code", "values": {"volume": 11.72, "a": 5.12, "c": 17.044}, "vCPU_hours": 0.21, "longest_run": "Our DFT code, HSE06+D3 relaxation (11 atoms, 25 k-points, 6 steps): 23 s on 16 vCPUs (AMD EPYC)"}, {"method": "HSEsol", "program": "our DFT code", "values": {"volume": 11.78, "a": 5.112, "c": 17.18}, "vCPU_hours": 0.42, "longest_run": "Our DFT code, HSEsol relaxation (11 atoms, 25 k-points, 5 steps): 71 s on 16 vCPUs (Intel Xeon)"}, {"method": "PBE0", "program": "our DFT code", "values": {"volume": 12.26, "a": 5.152, "c": 17.594}, "vCPU_hours": 0.17, "longest_run": "Our DFT code, PBE0 relaxation (11 atoms, 25 k-points, 7 steps): 19 s on 16 vCPUs (Intel Xeon)"}, {"method": "r²SCAN0", "program": "our DFT code", "values": {"volume": 11.82, "a": 5.121, "c": 17.179}, "vCPU_hours": 0.2, "longest_run": "Our DFT code, r²SCAN0 relaxation (11 atoms, 25 k-points, 6 steps): 24 s on 16 vCPUs (AMD EPYC)"}, {"method": "r²SCANh", "program": "our DFT code", "values": {"volume": 11.92, "a": 5.139, "c": 17.194}, "vCPU_hours": 0.15, "longest_run": "Our DFT code, r²SCANh relaxation (11 atoms, 25 k-points, 5 steps): 16 s on 16 vCPUs (Intel Xeon)"}], "quantum Monte Carlo and coupled clusters": [{"method": "AFQMC", "program": "Our DFT code; VASP 6.6.1", "structure_from": "r²SCAN", "calculation": "AFQMC on the volume", "qualified_as": {"volume": "in a supercell of 11 atoms, carried to the infinite crystal by the RPA"}, "uncertainty_of_the_calculation": {"volume": 0.16}, "notes": ["Our DFT code calculated the energy by auxiliary-field quantum Monte Carlo (AFQMC) at 10.84, 11.98 and 13.24 Å³ per atom, in a supercell of 11 atoms at one k-point, with a basis made from PBEsol's orbitals. VASP carried it to the infinite crystal by the random-phase approximation (RPA) on Hartree–Fock orbitals. The cell's shape changes as it does under a slight pressure in r²SCAN. At each volume, r²SCAN relaxed the atoms."], "values": {"volume": 11.92}}]}, "without_a_value": [{"methods": ["OFR2 in VASP"], "why": "Our set-up doesn't run it."}]}